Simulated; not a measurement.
{"formula": "Cs2Hg6S7", "space_group": "P4_2nm", "property": "relaxed structure and ground state", "method": {"name": "PBE0", "program": "dft", "in_general": "The crystal is relaxed with density functional theory in a plane-wave PAW code, using PBE0, a hybrid functional with a quarter of exact exchange, with spin. DFT starts from a learned potential's guess (PET-MAD or PET-OMat) where that lies near the starting structure, and from the starting structure too where the guess goes far. A few collinear magnetic orders are tried wherever a moment survives, and the relaxation keeps the starting symmetry unless such an order lowers it. All this is at 0 K, for perfectly ordered crystals, without zero-point energy, spin–orbit coupling, a Hubbard U or long-range dispersion forces. Here r²SCAN relaxes each crystal first and searches its magnetic orders. PBE0 then relaxes it again on a coarser k-mesh, and its energy is corrected to the usual mesh by the change that r²SCAN shows between the two. In HSE06, where we tested it, that leaves an error of about 2 meV per atom in an insulator, and up to 20 in a metal. Where both functionals give a crystal no moments and a gap of over 0.15 eV, and r²SCAN shows that the coarser mesh displaces its structure, that is corrected in the same way.", "caveats": ["PBE0 is meant for wide gaps. In our tests, those that it put under 5 eV were 0.5 eV too wide on average, though ZnO's and AgCl's were a little too narrow."]}, "values": {"volume_Å3_per_atom": 28.22, "density_g_per_cm3": 6.64, "formation_energy_eV_per_atom": -0.528, "band_gap_eV": 2.05, "least_direct_gap_eV": 2.05, "magnetic_order": "none"}, "structure": {"cell": {"a": 14.18, "c": 4.211}, "sites": [["Cs", "4c", 0.1705, 0.1705, 0], ["Hg", "4c", 0.4023, 0.4023, 0.102], ["Hg", "8d", 0.0718, 0.6545, 0.005], ["S", "2a", 0, 0, 0.2854], ["S", "4c", 0.3179, 0.3179, 0.4914], ["S", "8d", 0.0236, 0.3104, 0.5046]], "relaxed_in": "PBE0", "starting_structure": "a measured one from the Crystallography Open Database", "before_relaxation": {"space_group": "P4_2nm", "cell": {"a": 14.063, "c": 4.189}, "sites": [["Cs", "4c", 0.1689, 0.1689, 0], ["Hg", "4c", 0.4008, 0.4008, 0.1013], ["Hg", "8d", 0.0741, 0.6525, 0.0085], ["S", "2a", 0, 0, 0.2851], ["S", "4c", 0.3172, 0.3172, 0.5038], ["S", "8d", 0.0207, 0.308, 0.5071]]}}, "measured": ["Measured at 215 K: a = 14.063 Å and c = 4.189 Å (Bugaris and Ibers, Acta Crystallographica E, 2008; COD 2219453). The relaxed volume is 2.2% larger. In the measured cell, the relaxed fractional coordinates put every atom within 0.06 Å of its measured place."], "notes_on_the_results": {"notes": ["Relaxed Cs₂Hg₆S₇: space group P4_2nm, 30 atoms in the primitive cell, 28.22 Å³ per atom, 6.64 g/cm³", "Neighbours: Cs has 7 S at 3.55 to 3.65 Å. Hg1 has 3 S (1 at 2.36, 1 at 2.37 and 1 at 3.08 Å, the nearest two 170° apart) [HgS₃, flat, with angles of 89, 101 and 170°; 3 more S at 3.48 to 3.50 Å]. Hg2 has 4 S (1 at 2.50, 2 at 2.55 and 1 at 2.80 Å) [HgS₄, with angles of 97 to 120°]. S1 has 2 Hg at 2.37 Å (112° apart) and 2 Cs at 3.62 Å. S2 has 4 Hg (1 at 2.36, 2 at 2.80 and 1 at 3.08 Å) and 2 Cs at 3.61 and 3.65 Å. S3 has 3 Hg (1 at 2.50 and 2 at 2.55 Å) and 2 Cs at 3.55 and 3.58 Å. The shortest Hg–Hg distance is 3.92 Å.", "Formation energy: −0.528 eV per atom, from bcc Cs (space group Im-3m), bcc Hg (space group Im-3m; PBE0 puts this form 18 meV per atom lower than α-Hg) and orthorhombic S₈ (space group Fddd).", "Magnetism: no moments.", "r²SCAN had relaxed the crystal to 28.07 Å³ per atom.", "Band gap (PBE0): 2.05 eV, direct, at Γ. On this structure r²SCAN's gap is 0.90 eV, and direct. PBE0 is meant for wide gaps. In our tests, those that it put under 5 eV were 0.5 eV too wide on average, though ZnO's and AgCl's were a little too narrow."]}, "run_times": {"this_calculation": ["r²SCAN single point, 3 runs (30 atoms): from 19 s (12 k-points) to 53 s (12 k-points, spin-polarised) on 4 vCPUs (AMD EPYC), summing to 1.9 min.", "r²SCAN single point, 2 runs (30 atoms): 25 s (48 k-points) and 56 s (81 k-points) on 16 vCPUs.", "r²SCAN relaxation (30 atoms, 20 k-points, 5 steps): 33 s on 16 vCPUs (Intel Xeon).", "PBE0 relaxation (30 atoms, 12 k-points, 5 steps): 2.4 min on 32 vCPUs (AMD EPYC).", "r²SCAN single point with band energies, 2 runs (30 atoms, 32 k-points): 24 s (bands at 3 k-points) and 56 s (bands at 45 k-points) on 16 vCPUs (AMD EPYC).", "PBE0 single point (30 atoms, 12 k-points): 54 s on 32 vCPUs (AMD EPYC).", "Together these used 2.7 vCPU-hours."]}}